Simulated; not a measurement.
{"formula": "Mg4TeSe3", "space_group": "R3m", "property": "point defect", "of": {"defect": "Se on Te's site"}, "method": {"name": "HSE06 supercell at one k-point, with the atoms held where r²SCAN+rVV10 left them after a search in PBEsol, and corrected for its size", "program": "VASP 6.6.1, with our DFT code for the band gap and the permittivities, and pydefect 0.10.1 for the correction", "known_error": "This sort of defect wasn't checked systematically, but donors' levels deeper than 0.1 eV were 0.3 eV from measured ones on average, and anion vacancies' 0.5 eV."}, "notes": ["Charges from +2 to −2 were calculated, in a supercell of 56 atoms whose images lie 11.3 Å apart. There, at one mean-value k-point, away from Γ, VASP relaxed 15 defect structures with PBEsol, and then, with r²SCAN+rVV10, the best at each charge that the defect held. A relaxation stops, often at its first step in the second functional, once it is predicted to gain under 4 meV more in the first or 8 meV in the second, and that gain is counted. One that runs out of steps may have up to 50 meV left. The size correction (after Kumagai and Oba) uses a static permittivity of 6.9.", "An electron that might trap itself beside it wasn't sought. Only the nearest neighbours are listed, so longer bonds may be left out.", "The remaining notes are on the crystal's structure and ground state.", "The gap in r²SCAN+rVV10 is typically 20 to 30% too narrow, by our tests.", "With spin–orbit coupling a gap in r²SCAN+rVV10 is usually too narrow, so it needn't be nearer the real one than the gap without."], "caution": "Some of these results are doubtful; see the notes after them.", "structure": {"cell": {"a": 4.278, "c": 42.023}, "sites": [["Mg", "3a", 0, 0, 0], ["Mg", "3a", 0, 0, 0.2403], ["Mg", "3a", 0, 0, 0.4936], ["Mg", "3a", 0, 0, 0.7467], ["Te", "3a", 0, 0, 0.3065], ["Se", "3a", 0, 0, 0.0611], ["Se", "3a", 0, 0, 0.5547], ["Se", "3a", 0, 0, 0.8078]], "relaxed_in": "r²SCAN+rVV10", "starting_structure": "a calculated one, made by putting other elements into a structure from the Materials Project or the Crystallography Open Database and relaxing it with the learned potential PET-OMat"}, "values": {"host_band_gap_eV": 2.46, "stable_charges": [0], "transition_levels": []}, "ground_state": {"method": "r²SCAN+rVV10", "program": "our DFT code", "energy_above_hull_meV_per_atom": 37, "magnetic_order": "none"}, "notes_on_the_results": {"notes": ["VASP then ran HSE06 on two of the defect's structures and on the perfect cell, with the atoms held. Those are the states that were stable in r²SCAN or might become so, and the hybrid hasn't tested any other charge. The valence-band top is the perfect cell's highest level, moved by r²SCAN's step from its k-point to the true top, and the gap of 2.5 eV is HSE06's by our DFT code. These values leave out spin–orbit coupling, which narrows the ground state's gap by 0.27 eV.", "The defect is neutral at every Fermi level, with no level found in the gap. No positive state was found to be stable in the gap (though the crossing (+1/0) lies only 0.34 eV inside the valence band). No negative state was found to be stable in the gap.", "Counting from the valence-band top, the study from r²SCAN+rVV10's energies, in the same gap, has no level in the gap.", "At a charge of 0, it has 4 Mg at 2.54 to 2.62 Å, where Te had 4 Mg at 2.72 to 2.78 Å.", "At a charge of +2 at least one starting structure didn't settle, or rearranged the whole cell, and is left out.", "HSE06 often makes so wide a gap too narrow, by a few tenths of an eV or, in the widest, by over 2 eV, so levels may lie further from one edge or both than is given, and one just inside the true gap may be missed."]}, "run_times": {"this_property": ["Our DFT code, r²SCAN single point, 2 runs (8 atoms): 5 s (49 k-points) and 6 s (196 k-points) on 4 vCPUs (AMD EPYC 9R45).", "Our DFT code, r²SCAN single point with band energies, 3 runs (8 atoms): from 6 s (49 k-points, bands at 8 k-points) to 15 s (49 k-points, bands at 41 k-points) on 4 vCPUs, summing to 30 s.", "Our DFT code, HSE06 single point with band energies (8 atoms, 49 k-points, bands at 1 k-point): 48 s on 16 vCPUs (Intel Xeon).", "Our DFT code, r²SCAN DFPT Γ-point phonons, permittivity and Born charges with their ground state (8 atoms, 100 k-points, further k-points of its own for the field's response): 5 s on one H100 GPU.", "pydefect, finite-size charge corrections, 17 runs: 2 to 4 s each on 4 vCPUs, summing to 48 s.", "Its runs, timed or not, include those on the perfect crystal, and the semilocal search for the defect's structures."]}}